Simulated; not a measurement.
{"formula": "Na2BaMn(PO4)2", "space_group": "P-3m1", "property": "phonon spectrum", "method": {"name": "harmonic phonons by finite displacements in r²SCAN+U", "program": "Our DFT code for the forces and phonopy 4.13 for the interpolation, with our own scripts for the force constants and sums", "known_error": "In our tests of r²SCAN, 11 of 136 crystals with a measured structure had an imaginary mode, and in 7 crystals whose lowest mode was at 20i to 73i cm⁻¹, VASP's lay within 9 cm⁻¹ of it."}, "notes": ["The force constants are from frozen waves at 6 distinct wavevectors, on a superlattice that is at least 10 Å across.", "Its magnetic state has less symmetry than its space group, as has any distortion that comes with it, which can split modes, and where it makes two kinds of one named point, the softer is listed.", "The LO–TO splitting is from Born charges and ε∞ found by perturbation theory in our DFT code with PBEsol+U, on the crystal as relaxed in PBEsol+U, with a U of 3.9 eV on Mn, so the longitudinal modes and the highest frequency are less sure than the rest.", "The optical frequencies at Γ are without the shift of the longitudinal modes.", "The zone's boundary is listed only where a wave doubles the cell.", "The dispersion's lines are in the reciprocal axes of the conventional cell, and run from Γ up to the wave that doubles the primitive cell. A point with * is interpolated, which is least sure for the lowest branches, and can make a real mode imaginary. At ζ = 0 the longitudinal modes have their shift for that direction. The moments make some equivalent directions unlike. Each line is only one of those, and its indices don't say which.", "A negative frequency is an imaginary one.", "The remaining notes are on the crystal's structure and ground state.", "In our tests on oxides of divalent Mn or Ni, the gap in r²SCAN with a U was mostly too narrow, by up to 1.8 eV.", "r²SCAN+U can choose the wrong magnetic order, or give one to a crystal that really has none."], "caution": "Some of these results are doubtful; see the notes after them.", "structure": {"cell": {"a": 5.415, "c": 7.047}, "sites": [["Na", "2d", "1/3", "2/3", 0.3164], ["Ba", "1a", 0, 0, 0], ["Mn", "1b", 0, 0, 0.5], ["P", "2d", "1/3", "2/3", 0.7681], ["O", "2d", "1/3", "2/3", 0.9846], ["O", "6i", 0.1794, 0.8206, 0.6898]], "relaxed_in": "r²SCAN+U (U = 1.7 eV on Mn)", "starting_structure": "a calculated one from the Open Quantum Materials Database"}, "values": {"has_imaginary_modes": true, "most_imaginary_frequency_cm-1": -126, "most_imaginary_at": "Γ", "highest_frequency_cm-1": 1148, "optical_frequencies_at_gamma_cm-1": [-126, -80, 66, 66, 108, 108, 113, 113, 115, 115, 152, 154, 170, 170, 180, 197, 198, 210, 210, 241, 260, 390, 390, 411, 411, 546, 557, 557, 561, 561, 582, 973, 978, 994, 994, 1008, 1008, 1077, 1116], "highest_longitudinal_frequency_at_gamma_cm-1": 1142, "frequencies_at_zone_boundary_cm-1": {"A": [-126, -80, -31, -31, 90, 90, 108, 108, 109, 109, 115, 124, 124, 134, 134, 138, 160, 170, 194, 195, 230, 230, 267, 319, 395, 395, 406, 406, 555, 555, 564, 564, 575, 579, 974, 980, 992, 992, 1010, 1010, 1116, 1148], "L": [-74, -34, 67, 76, 99, 105, 108, 121, 124, 142, 142, 143, 154, 154, 174, 186, 188, 188, 200, 208, 212, 214, 233, 246, 385, 400, 403, 425, 547, 556, 559, 561, 572, 583, 965, 968, 992, 1012, 1036, 1065, 1086, 1121], "M": [-48, -46, 59, 59, 76, 90, 103, 117, 129, 132, 136, 146, 147, 153, 176, 185, 187, 189, 191, 213, 225, 226, 226, 262, 381, 396, 402, 421, 550, 556, 561, 568, 573, 580, 964, 969, 993, 1010, 1024, 1076, 1085, 1128]}, "dispersion_cm-1": {"(ζ, 0, 0)": {"ζ = 0": [-126, -80, 0, 0, 0, 66, 67, 108, 113, 113, 115, 115, 152, 154, 155, 170, 173, 180, 197, 198, 210, 241, 260, 291, 390, 390, 411, 411, 546, 557, 561, 561, 568, 582, 973, 978, 994, 994, 1008, 1077, 1108, 1116], "ζ = 1/4*": [-95, -49, 49, 50, 71, 74, 102, 110, 111, 118, 129, 146, 148, 151, 160, 167, 171, 184, 195, 199, 221, 226, 255, 277, 386, 398, 407, 412, 548, 550, 566, 568, 570, 580, 967, 973, 992, 1010, 1010, 1076, 1097, 1123], "ζ = 1/2": [-48, -46, 59, 59, 76, 90, 103, 117, 129, 132, 136, 146, 147, 153, 176, 185, 187, 189, 191, 213, 225, 226, 226, 262, 381, 396, 402, 421, 550, 556, 561, 568, 573, 580, 964, 969, 993, 1010, 1024, 1076, 1085, 1128]}, "(ζ, ζ, 0)": {"ζ = 0": [-126, -80, 0, 0, 0, 66, 67, 108, 113, 113, 115, 115, 152, 154, 155, 170, 173, 180, 197, 198, 210, 241, 260, 291, 390, 390, 411, 411, 546, 557, 561, 561, 568, 582, 973, 978, 994, 994, 1008, 1077, 1108, 1116], "ζ = 1/3*": [38, 55, 55, 76, 76, 104, 104, 117, 127, 130, 141, 141, 165, 171, 171, 181, 181, 187, 199, 199, 228, 230, 230, 238, 378, 398, 398, 425, 551, 556, 556, 569, 578, 578, 965, 965, 1011, 1011, 1019, 1078, 1078, 1123], "ζ = 1/2": [-48, -46, 59, 59, 76, 90, 103, 117, 129, 132, 136, 146, 147, 153, 176, 185, 187, 189, 191, 213, 225, 226, 226, 262, 381, 396, 402, 421, 550, 556, 561, 568, 573, 580, 964, 969, 993, 1010, 1024, 1076, 1085, 1128]}, "(0, 0, ζ)": {"ζ = 0": [-126, -80, 0, 0, 0, 66, 66, 108, 108, 113, 113, 115, 115, 152, 154, 170, 170, 197, 198, 210, 210, 210, 241, 331, 390, 390, 411, 411, 557, 557, 561, 561, 570, 582, 976, 978, 994, 994, 1008, 1008, 1116, 1142], "ζ = 1/4*": [-126, -80, 12, 13, 63, 65, 65, 108, 108, 115, 115, 123, 123, 149, 150, 156, 162, 181, 196, 196, 222, 222, 256, 326, 392, 392, 409, 409, 556, 556, 563, 563, 572, 581, 975, 979, 992, 993, 1009, 1009, 1116, 1145], "ζ = 1/2": [-126, -80, -31, -31, 90, 90, 108, 108, 109, 109, 115, 124, 124, 134, 134, 138, 160, 170, 194, 195, 230, 230, 267, 319, 395, 395, 406, 406, 555, 555, 564, 564, 575, 579, 974, 980, 992, 992, 1010, 1010, 1116, 1148]}}, "density_of_states": {"bin_width_cm-1": 100, "percent_of_modes": [10, 32, 11, 4, 5, 14, 0, 0, 0, 7, 9, 3], "percent_imaginary": 3.6}, "mean_frequency_cm-1": null, "zero_point_energy_meV_per_atom": null, "vibrational_entropy_J_per_K_mol_atoms": null, "isochoric_heat_capacity_J_per_K_mol_atoms": null}, "ground_state": {"method": "r²SCAN+U", "program": "our DFT code", "energy_above_hull_meV_per_atom": 2, "magnetic_order": "antiferromagnetic"}, "notes_on_the_results": {"notes": ["There are imaginary modes at 6 of the 6 wavevectors that were calculated. The lowest calculated mode is 126i cm⁻¹ at Γ. It has 100% of its kinetic energy on O, and moves the atoms mostly perpendicular to c. O moves furthest. So the crystal would distort at 0 K, unless zero-point motion prevents it. Heat can make such a structure stable, which harmonic phonons can't show.", "The sums over the modes don't count as values, since they need every mode to be real. With every imaginary mode, which is 3.6% of all, taken as a real one of the same size, the sums over the zone give a mean frequency of 398 cm⁻¹, a zero-point energy of 74.1 meV per atom, and at 298 K an entropy of 23.7 and a heat capacity of 18.2 J/(K·mol of atoms). The lowest gap in the spectrum runs from 331 to 378 cm⁻¹.", "The forces are those of its calculated antiferromagnetic order at 0 K."]}, "run_times": {"this_property": ["Our DFT code, r²SCAN+U single point, 117 runs (spin-polarised): from 10 s (28 atoms, 32 k-points) to 34 s (56 atoms, 16 k-points) on 16 vCPUs (AMD EPYC), summing to 40 min.", "Our DFT code, PBEsol+U single point (28 atoms, 32 k-points, spin-polarised): 25 s on 4 vCPUs (AMD EPYC).", "Our DFT code, PBEsol+U single point (28 atoms, 120 k-points, spin-polarised): 16 s on 16 vCPUs (AMD EPYC).", "Our DFT code, PBEsol+U relaxation (28 atoms, 32 k-points, spin-polarised, 7 steps): 16 s on 16 vCPUs (AMD EPYC).", "Our DFT code, PBEsol+U single point with band energies, 2 runs (28 atoms, 120 k-points, spin-polarised): 20 s (bands at 10 k-points) and 40 s (bands at 75 k-points) on 16 vCPUs (AMD EPYC).", "Our DFT code, PBEsol+U DFPT permittivity and Born charges with their ground state (28 atoms, 32 k-points, further k-points of its own for the field's response, spin-polarised): 38 s on 16 vCPUs (AMD EPYC).", "phonopy, phonon spectrum and thermal properties from given force constants (14 atoms): 18 s on 4 vCPUs (Intel Xeon).", "phonopy, phonon density of states from given force constants (14 atoms): 8 s on 4 vCPUs (Intel Xeon).", "phonopy, phonon dispersion from given force constants (14 atoms): 2 s on 4 vCPUs (Intel Xeon).", "Together these used 11 vCPU-hours."]}}